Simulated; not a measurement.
{"formula": "AuGeAs", "space_group": "C2", "property": "point defect", "of": {"defect": "Au vacancy"}, "method": {"name": "r²SCAN supercell at one k-point, searched from several starting structures in PBEsol, corrected for its size, and set against HSE06's band edges", "program": "VASP 6.6.1, with our DFT code for the band edges and the permittivity, and pydefect 0.10.1 for the correction"}, "notes": ["Charges from +1 to −3 were calculated, in a supercell of 48 atoms whose images lie 9.8 Å apart. There, at one mean-value k-point, away from Γ, VASP relaxed 15 defect structures with PBEsol, and then, with r²SCAN, the best at each charge that the defect held. A relaxation stops, often at its first step in the second functional, once it is predicted to gain under 4 meV more in the first or 8 meV in the second, and that gain is counted. One that runs out of steps may have up to 50 meV left. The size correction (after Kumagai and Oba) uses a static permittivity of 16 to 35 by axis."], "caution": "Some of these results are doubtful; see the notes after them.", "values": {"host_band_gap_eV": 0.45, "stable_charges": [0, -1], "transition_levels": [{"charges": "0/-1", "above_valence_band_eV": 0.0, "below_conduction_band_eV": 0.45, "kind": "shallow acceptor"}], "formation_energy_with_fermi_level_at_valence_band_top_eV": {"0": 2.14, "-1": 2.15, "-2": 2.84, "-3": 3.67}, "formation_energy_with_fermi_level_in_mid_gap_eV": 1.92, "growth_for_these_energies": {"favours_the_defect": "most", "chemical_potentials_from_elements_at_0_K_eV": {"Au": -0.16}, "in_equilibrium_with": ["solid GeAs from the Materials Project"]}, "opposite_growth": {"chemical_potentials_from_elements_at_0_K_eV": {"Au": 0.0}, "in_equilibrium_with": ["elemental Au"], "adds_to_formation_energy_eV": 0.16}}, "structure": {"cell": {"a": 7.51, "b": 6.267, "c": 6.338, "beta": 118.85}, "sites": [["Au", "4c", 0.2486, 0, 0.2468], ["Ge", "4c", 0.1858, 0.3693, 0.0791], ["As", "4c", 0.1853, 0.1255, 0.5851]], "relaxed_in": "r²SCAN", "starting_structure": "a calculated one from the Materials Project"}, "ground_state": {"method": "r²SCAN", "program": "our DFT code", "energy_above_hull_meV_per_atom": 36, "magnetic_order": "none"}, "notes_on_the_results": {"notes": ["Aligned by the mean electrostatic potential, HSE06's valence-band top lies 0.10 eV below r²SCAN's, and its conduction-band bottom 0.10 eV above r²SCAN's, whose gap is 0.26 eV with the supercell's settings. These values leave out spin–orbit coupling, which hardly changes the ground state's gap. Unless it is said below, a deep level stays put while those edges move, so its depth changes by that edge's shift.", "The level (0/−1) is shallow: no deeper state of its hole was found by a search that began in PBEsol, and a hydrogen-like model with a calculated band mass of 0.21 free-electron masses binds it by under 0.01 eV.", "At a charge of −1, its 2 nearest Ge (at first 2.49 Å away) move about 0.25 Å inwards, and its 2 nearest As (at first 2.53 Å away) move about 0.2 Å inwards.", "At a charge of −2 and −3, where it isn't stable, the last carriers may be the band's own, which only so small a cell holds near the defect.", "The remaining notes are on the crystal's structure and ground state.", "The crystal lies 36 meV per atom above another structure of this formula, one from our own calculations in space group Cc.", "In r²SCAN, a gap as narrow as this crystal's is often half the real one, or less."], "on_the_method": {"known_error": "This sort of defect wasn't checked systematically, but donors' levels deeper than 0.1 eV were 0.4 eV from measured ones on average, and anion vacancies' 0.6 eV; formation energies were 0.5 eV off for Schottky and Frenkel pairs, nearly all in halides, and a like calculation of neutral oxygen vacancies was 0.8 eV off."}}, "run_times": {"this_property": ["Our DFT code, r²SCAN single point (6 atoms, 75 k-points): 8 s on 4 vCPUs (AMD EPYC).", "Our DFT code, HSE06 single point with band energies, 4 runs (6 atoms, 147 k-points): from 3.0 min (bands at 9 k-points) to 5.5 min (bands at 17 k-points) on 16 vCPUs (AMD EPYC), summing to 18 min.", "Our DFT code, r²SCAN single point with band energies (6 atoms, 144 k-points, bands at 4 k-points): 12 s on 4 vCPUs (AMD EPYC).", "Our DFT code, r²SCAN DFPT Γ-point phonons, permittivity and Born charges with their ground state (6 atoms, 300 k-points, 1,690-point k-mesh for the density and further k-points of its own for the field's response): 3.8 min on 16 vCPUs (AMD EPYC).", "pydefect, finite-size charge corrections, 16 runs: 2 to 3 s each on 4 vCPUs (AMD EPYC), summing to 36 s.", "Its runs, timed or not, include those on the perfect crystal, and any on an element, but not those behind its hull of competing phases."]}}